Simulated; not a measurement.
{"material": "amorphous Ga₂O₃ on monolayer MoTe₂", "family": "amorphous insulators on monolayer channels", "design": {"channel": "MoTe2", "host": "Ga", "guest": null, "share": 0.2, "nitrogen": 0}, "what": "one periodic stack of amorphous Ga₂O₃ and monolayer MoTe₂, with two interfaces", "formula": "Ga68Mo12H8O106Te24", "method": "A stack is periodic, with one perfect trigonal prismatic sheet of 12 formula units between the two faces of a film of the insulator. The film was melted and quenched alone by the learned potential PET-MAD, with every mass set to 25 u, and four hydrogens on each face, which extra anions balance (two H₂O in an oxide). Restraints kept it within 21 Å, the anions apart, and each hydrogen on an anion near its face. That potential, with D3's dispersion, laid the sheet on the film and set the stack's height. Then r²SCAN+rVV10 relaxed its atoms for up to about eight steps at Γ, and r²SCAN at one other k-point lined up the sheet and the film's middle by the potentials at their atoms. The insulator's edges are medians over 6 cells of the glass alone, which PET-MAD quenched and r²SCAN relaxed. They are from PBE0 with 1/ε∞ of exact exchange, in one snapshot of PET-MAD's zero-point and 300 K vibrations. The sheet is cut from the 2H crystal, as r²SCAN+rVV10 relaxes that. Its edges are the free sheet's in HSE06, each moved as spin–orbit coupling moves r²SCAN's. The code is our DFT code, but for the crystal, the spin–orbit shifts and the glass's ε∞, which are VASP's.", "check_against_measurements": {"summary": "This method failed its check, against 20 barriers for holes by photoemission on MoS₂ and WS₂ of one or more layers. A change of insulator was 1.31 eV off (root mean square), where 0.5 was allowed and predicting no change gives 1.28. The values were 1.0 eV off, and the worst, one each of TiO₂ and ZnO, 2.5 eV. Three changes of channel on silica were 0.95 eV off, against 0.57. Six conduction edges by internal photoemission were from 0.4 eV too low to 1.4 eV too high. These figures are from before hydrogen was tethered to the anions in the melt. The channel's gap, which the barrier for electrons subtracts, is unchecked, as are the density, the permittivity and the bonds.", "properties": {}}, "caveats": ["The barriers rest on the dipoles of the film's faces, which the potential and the assumed amount of hydrogen set, and the standard errors leave that out. The potential feels no long-range field, and nothing keeps a film unpolarised. So a stack's barriers are for the film's middle, between faces whose own can differ by 2 eV. An insulator that is grown on a sheet may meet it quite differently, and its screening of the sheet's gap isn't included.", "A stack has a gap if r²SCAN gives it over 0.3 eV at its one k-point. The others are averaged in, and the mean is unsound if they are the majority.", "By our own rule, a cell is partly crystallised if its cations' strongest Bragg peak is over half a perfect crystal's. Glassy ones have 0.15 to 0.4 of it, and some lie between.", "The hybrid's gaps of these glasses can miss those of real films by about 2 eV either way. Silica's is 9.9 eV against a measured 8.9 (Afanas'ev and Stesmans, 2000).", "The quick quench leaves defects in some films, such as molecules of water, or silicon with under four anions."], "this_stack": {"electron_barrier_ev": -0.521, "hole_barrier_ev": 3.834, "r2scan_gap_at_one_k_point_ev": 0.821}, "mean_of_all_stacks": {"electron_barrier_ev": -0.324, "hole_barrier_ev": 3.636, "percent_with_a_gap": 93.333}, "partly_crystallised": false, "strongest_bragg_peak_of_the_cations": 0.149, "closest_pair_across_without_hydrogen": {"atoms": "Te–O", "angstrom": 2.97}, "hydrogens_on_no_anion": 0, "quench_ps": 14.7, "structure_from_learned_potential": {"lattice_angstrom": [[12.271, 0.0, 0.0], [-6.135, 10.627, 0.0], [0.0, 0.0, 26.228]], "sites_fractional": [["Mo", 0.157, 0.6524, 0.0645], ["Te", 0.8233, 0.3186, 0.998], ["Te", 0.8235, 0.3205, 0.1336], ["Mo", 0.3229, 0.986, 0.0642], ["Te", 0.9905, 0.6518, 0.996], ["Te", 0.9888, 0.6544, 0.1316], ["Mo", 0.1561, 0.1532, 0.0638], ["Te", 0.8223, 0.8195, 0.9938], ["Te", 0.8224, 0.8189, 0.1296], ["Mo", 0.3226, 0.4861, 0.0644], ["Te", 0.9911, 0.1545, 0.995], ["Te", 0.9889, 0.152, 0.1325], ["Mo", 0.4898, 0.8198, 0.0644], ["Te", 0.1563, 0.486, 0.9955], ["Te", 0.1573, 0.4867, 0.1337], ["Mo", 0.4878, 0.3182, 0.0655], ["Te", 0.1578, 0.9873, 0.9945], ["Te", 0.1549, 0.9856, 0.1317], ["Mo", 0.6551, 0.6528, 0.0632], ["Te", 0.3234, 0.3194, 0.9959], ["Te", 0.3211, 0.319, 0.1334], ["Mo", 0.8234, 0.9873, 0.0631], ["Te", 0.4879, 0.6527, 0.9951], ["Te", 0.4906, 0.6529, 0.1328], ["Mo", 0.6556, 0.1521, 0.0655], ["Te", 0.3226, 0.8189, 0.9957], ["Te", 0.3235, 0.8197, 0.1332], ["Mo", 0.8219, 0.4864, 0.0647], ["Te", 0.4902, 0.1531, 0.9962], ["Te", 0.4883, 0.1517, 0.1339], ["Mo", 0.9899, 0.8201, 0.0618], ["Te", 0.6526, 0.4842, 0.9971], ["Te", 0.6555, 0.4879, 0.1331], ["Mo", 0.9916, 0.3203, 0.065], ["Te", 0.6549, 0.9865, 0.9956], ["Te", 0.658, 0.9858, 0.1328], ["Ga", 0.3827, 0.5268, 0.4334], ["O", 0.847, 0.1472, 0.3956], ["O", 0.8697, 0.8992, 0.7923], ["O", 0.693, 0.9235, 0.4246], ["O", 0.3726, 0.9705, 0.322], ["Ga", 0.0773, 0.1693, 0.4572], ["O", 0.0531, 0.6366, 0.5635], ["Ga", 0.478, 0.2526, 0.79], ["O", 0.5898, 0.3238, 0.8397], ["O", 0.2694, 0.0698, 0.2476], ["O", 0.353, 0.1822, 0.5275], ["O", 0.5984, 0.0414, 0.4868], ["O", 0.1083, 0.3064, 0.3475], ["O", 0.2953, 0.5841, 0.4764], ["O", 0.9656, 0.8344, 0.2458], ["Ga", 0.7369, 0.0661, 0.837], ["O", 0.3819, 0.3864, 0.4054], ["Ga", 0.2338, 0.6457, 0.4205], ["Ga", 0.4508, 0.8836, 0.4938], ["O", 0.5299, 0.78, 0.6403], ["O", 0.7739, 0.5818, 0.4314], ["O", 0.5581, 0.6399, 0.4354], ["Ga", 0.7783, 0.1735, 0.7347], ["O", 0.8172, 0.1708, 0.5378], ["O", 0.857, 0.6847, 0.7858], ["O", 0.6138, 0.6549, 0.5873], ["Ga", 0.9765, 0.5757, 0.5022], ["Ga", 0.8394, 0.9598, 0.3853], ["O", 0.1235, 0.6439, 0.872], ["O", 0.51, 0.8683, 0.739], ["O", 0.8158, 0.4739, 0.9026], ["Ga", 0.5128, 0.7705, 0.7932], ["O", 0.0072, 0.052, 0.4052], ["O", 0.2101, 0.2722, 0.587], ["O", 0.6101, 0.2399, 0.5596], ["Ga", 0.5982, 0.682, 0.6609], ["O", 0.2036, 0.3219, 0.6811], ["Ga", 0.777, 0.7782, 0.568], ["Ga", 0.6917, 0.0761, 0.426], ["O", 0.0989, 0.4458, 0.5541], ["O", 0.1057, 0.5129, 0.6574], ["Ga", 0.6941, 0.4275, 0.4674], ["O", 0.5194, 0.3808, 0.7396], ["O", 0.1818, 0.5401, 0.2797], ["Ga", 0.2817, 0.0156, 0.4931], ["O", 0.917, 0.5762, 0.6974], ["O", 0.3385, 0.4323, 0.7812], ["O", 0.7812, 0.8049, 0.4996], ["O", 0.0989, 0.912, 0.3342], ["Ga", 0.6748, 0.6276, 0.3913], ["Ga", 0.151, 0.018, 0.3971], ["O", 0.957, 0.1922, 0.6126], ["O", 0.8293, 0.0312, 0.884], ["Ga", 0.7948, 0.8273, 0.2621], ["O", 0.941, 0.743, 0.8853], ["Ga", 0.2314, 0.4359, 0.521], ["O", 0.3113, 0.1547, 0.8181], ["Ga", 0.9644, 0.8466, 0.8324], ["Ga", 0.2271, 0.7241, 0.8185], ["O", 0.9687, 0.8062, 0.6968], ["O", 0.8918, 0.7517, 0.6008], ["O", 0.5389, 0.9816, 0.5947], ["O", 0.3109, 0.7373, 0.5888], ["O", 0.8934, 0.4666, 0.8181], ["O", 0.8068, 0.7918, 0.3976], ["Ga", 0.5395, 0.9264, 0.6667], ["O", 0.524, 0.7909, 0.5183], ["Ga", 0.4456, 0.7114, 0.5802], ["O", 0.2163, 0.1433, 0.4531], ["Ga", 0.9007, 0.4935, 0.3918], ["Ga", 0.6367, 0.7911, 0.4693], ["O", 0.8254, 0.4267, 0.5093], ["O", 0.2262, 0.3454, 0.8733], ["O", 0.9719, 0.4275, 0.349], ["Ga", 0.8075, 0.9791, 0.6647], ["O", 0.0985, 0.8655, 0.7928], ["O", 0.3539, 0.532, 0.5802], ["Ga", 0.0853, 0.1821, 0.6451], ["Ga", 0.9605, 0.6095, 0.8679], ["O", 0.8982, 0.3432, 0.7234], ["Ga", 0.4606, 0.2185, 0.5881], ["O", 0.7284, 0.4852, 0.6291], ["O", 0.3301, 0.8957, 0.806], ["O", 0.1175, 0.1848, 0.7786], ["O", 0.3952, 0.4305, 0.5023], ["O", 0.3357, 0.0692, 0.6131], ["O", 0.6873, 0.6056, 0.6945], ["O", 0.4978, 0.2626, 0.3314], ["O", 0.5317, 0.2996, 0.4451], ["O", 0.683, 0.6694, 0.2491], ["O", 0.442, 0.1025, 0.756], ["Ga", 0.2385, 0.4688, 0.3236], ["Ga", 0.9387, 0.265, 0.345], ["Ga", 0.1927, 0.1959, 0.8427], ["Ga", 0.1571, 0.5935, 0.5975], ["Ga", 0.5002, 0.9871, 0.7821], ["O", 0.1399, 0.3316, 0.4684], ["O", 0.7319, 0.8248, 0.6959], ["Ga", 0.3335, 0.908, 0.6016], ["O", 0.052, 0.8464, 0.4271], ["Ga", 0.1717, 0.1096, 0.5591], ["O", 0.8229, 0.94, 0.3157], ["O", 0.4476, 0.5338, 0.6806], ["Ga", 0.395, 0.949, 0.3872], ["O", 0.0871, 0.0396, 0.622], ["Ga", 0.9999, 0.7147, 0.7477], ["O", 0.0583, 0.0362, 0.8645], ["Ga", 0.74, 0.4061, 0.5715], ["Ga", 0.5827, 0.2466, 0.3872], ["O", 0.6588, 0.1379, 0.7849], ["Ga", 0.0049, 0.4687, 0.772], ["Ga", 0.1784, 0.2245, 0.3154], ["O", 0.7565, 0.2127, 0.8743], ["O", 0.0196, 0.0889, 0.521], ["Ga", 0.3962, 0.0868, 0.6833], ["O", 0.9448, 0.6194, 0.3431], ["O", 0.747, 0.3581, 0.4088], ["O", 0.5986, 0.5364, 0.3365], ["Ga", 0.0811, 0.5822, 0.3143], ["O", 0.8782, 0.2054, 0.2821], ["Ga", 0.5215, 0.495, 0.5529], ["O", 0.7959, 0.9316, 0.5953], ["Ga", 0.4878, 0.5131, 0.7476], ["Ga", 0.3576, 0.1047, 0.3074], ["O", 0.7138, 0.058, 0.6803], ["Ga", 0.0465, 0.7913, 0.564], ["Ga", 0.8943, 0.0755, 0.2657], ["O", 0.1844, 0.7119, 0.3641], ["Ga", 0.1839, 0.3395, 0.7477], ["Ga", 0.8429, 0.6488, 0.6591], ["O", 0.3086, 0.5702, 0.3795], ["O", 0.1037, 0.6459, 0.7654], ["Ga", 0.259, 0.9978, 0.7809], ["O", 0.1233, 0.4241, 0.7867], ["Ga", 0.3765, 0.2872, 0.4635], ["O", 0.5686, 0.0899, 0.3901], ["Ga", 0.6431, 0.1085, 0.5526], ["O", 0.6468, 0.4705, 0.5292], ["Ga", 0.8908, 0.0755, 0.5581], ["Ga", 0.5882, 0.4078, 0.6717], ["Ga", 0.7433, 0.3491, 0.8485], ["O", 0.3459, 0.659, 0.8215], ["O", 0.3943, 0.9352, 0.6719], ["O", 0.2527, 0.1478, 0.3484], ["O", 0.155, 0.8366, 0.621], ["O", 0.4678, 0.3811, 0.6104], ["O", 0.3235, 0.3821, 0.2999], ["Ga", 0.2648, 0.4824, 0.833], ["Ga", 0.9557, 0.059, 0.7667], ["O", 0.0406, 0.5685, 0.4407], ["O", 0.0638, 0.1077, 0.271], ["O", 0.8227, 0.9537, 0.2175], ["Ga", 0.3298, 0.4101, 0.6308], ["O", 0.5772, 0.9174, 0.8333], ["Ga", 0.1094, 0.9821, 0.2709], ["Ga", 0.1113, 0.93, 0.6634], ["O", 0.5878, 0.6726, 0.7776], ["O", 0.3459, 0.9259, 0.527], ["Ga", 0.4513, 0.3891, 0.342], ["O", 0.857, 0.1257, 0.7835], ["O", 0.3804, 0.8204, 0.4302], ["O", 0.3032, 0.0064, 0.4242], ["O", 0.5327, 0.2389, 0.6602], ["O", 0.2322, 0.0278, 0.7114], ["O", 0.9602, 0.0753, 0.6964], ["O", 0.9382, 0.7044, 0.5082], ["Ga", 0.8871, 0.7618, 0.4542], ["O", 0.8545, 0.3688, 0.6095], ["Ga", 0.9398, 0.4544, 0.6673], ["Ga", 0.9464, 0.3153, 0.5737], ["O", 0.1353, 0.9518, 0.5311], ["O", 0.0749, 0.6812, 0.2544], ["Ga", 0.0683, 0.7699, 0.3694], ["Ga", 0.7671, 0.7479, 0.7519], ["H", 0.0288, 0.7277, 0.2558], ["H", 0.1582, 0.7344, 0.2406], ["H", 0.6513, 0.6161, 0.2797], ["H", 0.9592, 0.834, 0.2089], ["H", 0.9859, 0.0439, 0.8761], ["H", 0.8073, 0.2313, 0.9047], ["H", 0.7768, 0.948, 0.8976], ["H", 0.7606, 0.504, 0.9139]]}, "structure_after_r2scan": {"lattice_angstrom": [[12.271, 0.0, 0.0], [-6.135, 10.627, 0.0], [0.0, 0.0, 26.228]], "sites_fractional": [["Mo", 0.1452, 0.6347, 0.0645], ["Te", 0.8103, 0.3018, 0.9985], ["Te", 0.8104, 0.3027, 0.1331], ["Mo", 0.31, 0.9692, 0.0645], ["Te", 0.9791, 0.6352, 0.9967], ["Te", 0.9768, 0.6373, 0.1315], ["Mo", 0.1438, 0.136, 0.064], ["Te", 0.8091, 0.8036, 0.9944], ["Te", 0.8092, 0.8023, 0.1292], ["Mo", 0.3096, 0.469, 0.0641], ["Te", 0.9793, 0.1389, 0.9954], ["Te", 0.9773, 0.137, 0.1322], ["Mo", 0.4771, 0.8025, 0.0644], ["Te", 0.1449, 0.4699, 0.9948], ["Te", 0.1452, 0.4695, 0.134], ["Mo", 0.4753, 0.3003, 0.0652], ["Te", 0.1455, 0.9706, 0.9943], ["Te", 0.1421, 0.9685, 0.1317], ["Mo", 0.6406, 0.6348, 0.0634], ["Te", 0.3106, 0.3017, 0.9957], ["Te", 0.3089, 0.302, 0.1334], ["Mo", 0.8102, 0.972, 0.0633], ["Te", 0.4748, 0.6358, 0.995], ["Te", 0.4764, 0.6352, 0.1331], ["Mo", 0.6409, 0.1337, 0.0651], ["Te", 0.3104, 0.8025, 0.9957], ["Te", 0.3104, 0.8023, 0.1332], ["Mo", 0.8086, 0.4697, 0.0646], ["Te", 0.4762, 0.1351, 0.9958], ["Te", 0.4756, 0.1344, 0.1342], ["Mo", 0.9781, 0.8038, 0.0621], ["Te", 0.6396, 0.4671, 0.9973], ["Te", 0.6419, 0.4698, 0.1334], ["Mo", 0.9807, 0.3052, 0.0646], ["Te", 0.6415, 0.9695, 0.9956], ["Te", 0.6443, 0.9688, 0.1333], ["Ga", 0.3873, 0.5321, 0.4335], ["O", 0.8533, 0.1566, 0.3977], ["O", 0.8726, 0.9019, 0.7912], ["O", 0.6984, 0.9293, 0.4251], ["O", 0.3753, 0.9747, 0.3225], ["Ga", 0.0809, 0.1738, 0.4572], ["O", 0.0555, 0.6392, 0.5644], ["Ga", 0.4783, 0.2548, 0.7893], ["O", 0.5912, 0.3261, 0.838], ["O", 0.2715, 0.0776, 0.2485], ["O", 0.3565, 0.186, 0.5277], ["O", 0.6031, 0.0455, 0.4871], ["O", 0.1139, 0.3098, 0.3482], ["O", 0.2994, 0.5889, 0.4767], ["O", 0.9648, 0.8366, 0.2456], ["Ga", 0.7381, 0.0682, 0.8373], ["O", 0.3864, 0.3912, 0.4062], ["Ga", 0.2376, 0.6502, 0.4205], ["Ga", 0.455, 0.8886, 0.4939], ["O", 0.5319, 0.7826, 0.6399], ["O", 0.7778, 0.5864, 0.432], ["O", 0.5621, 0.6455, 0.4357], ["Ga", 0.7812, 0.1762, 0.7349], ["O", 0.8211, 0.1748, 0.538], ["O", 0.8561, 0.6856, 0.7842], ["O", 0.6161, 0.6581, 0.5866], ["Ga", 0.9814, 0.5785, 0.5027], ["Ga", 0.843, 0.9621, 0.3851], ["O", 0.1238, 0.6433, 0.8708], ["O", 0.5105, 0.8704, 0.7382], ["O", 0.8126, 0.4742, 0.9023], ["Ga", 0.5131, 0.7733, 0.7929], ["O", 0.01, 0.0558, 0.4055], ["O", 0.2138, 0.2746, 0.5877], ["O", 0.6136, 0.2431, 0.56], ["Ga", 0.5998, 0.6844, 0.6605], ["O", 0.207, 0.3255, 0.6812], ["Ga", 0.7797, 0.7825, 0.5682], ["Ga", 0.6966, 0.0814, 0.4259], ["O", 0.1022, 0.45, 0.554], ["O", 0.1082, 0.5145, 0.6575], ["Ga", 0.698, 0.4311, 0.4669], ["O", 0.5194, 0.3834, 0.7389], ["O", 0.1864, 0.5446, 0.2802], ["Ga", 0.2844, 0.0194, 0.4929], ["O", 0.9181, 0.5774, 0.6969], ["O", 0.3408, 0.4389, 0.7805], ["O", 0.7855, 0.8097, 0.4999], ["O", 0.1034, 0.9187, 0.3339], ["Ga", 0.6784, 0.6313, 0.3918], ["Ga", 0.1541, 0.0237, 0.3967], ["O", 0.9618, 0.1964, 0.6125], ["O", 0.8305, 0.0302, 0.8821], ["Ga", 0.7934, 0.8299, 0.2615], ["O", 0.943, 0.7457, 0.8843], ["Ga", 0.2356, 0.4422, 0.521], ["O", 0.3118, 0.1568, 0.817], ["Ga", 0.9669, 0.8506, 0.8325], ["Ga", 0.2279, 0.727, 0.8184], ["O", 0.9711, 0.8073, 0.696], ["O", 0.8939, 0.754, 0.6003], ["O", 0.5437, 0.9853, 0.5947], ["O", 0.3134, 0.7411, 0.5885], ["O", 0.8948, 0.4685, 0.8189], ["O", 0.8101, 0.7951, 0.3982], ["Ga", 0.5419, 0.9291, 0.6666], ["O", 0.5275, 0.7951, 0.5183], ["Ga", 0.4481, 0.715, 0.5798], ["O", 0.2199, 0.1476, 0.4535], ["Ga", 0.9066, 0.4984, 0.3919], ["Ga", 0.6412, 0.7963, 0.4695], ["O", 0.8294, 0.4303, 0.509], ["O", 0.2284, 0.3489, 0.8722], ["O", 0.9802, 0.4342, 0.3499], ["Ga", 0.8107, 0.9819, 0.6651], ["O", 0.0991, 0.8683, 0.7917], ["O", 0.3532, 0.5359, 0.5808], ["Ga", 0.0889, 0.1853, 0.6457], ["Ga", 0.961, 0.6102, 0.871], ["O", 0.901, 0.3457, 0.7237], ["Ga", 0.4641, 0.2226, 0.5882], ["O", 0.7313, 0.488, 0.6282], ["O", 0.331, 0.8981, 0.8052], ["O", 0.1209, 0.1897, 0.7779], ["O", 0.3997, 0.4349, 0.503], ["O", 0.3388, 0.0731, 0.6129], ["O", 0.6879, 0.6062, 0.6932], ["O", 0.5006, 0.2655, 0.3316], ["O", 0.535, 0.3022, 0.4452], ["O", 0.6816, 0.6711, 0.2518], ["O", 0.4436, 0.1052, 0.7553], ["Ga", 0.2423, 0.4721, 0.3237], ["Ga", 0.9452, 0.2709, 0.3461], ["Ga", 0.195, 0.1999, 0.8424], ["Ga", 0.1606, 0.5969, 0.5981], ["Ga", 0.5017, 0.9894, 0.7819], ["O", 0.1448, 0.3361, 0.4691], ["O", 0.7347, 0.8263, 0.695], ["Ga", 0.3357, 0.9115, 0.6013], ["O", 0.0561, 0.8521, 0.4268], ["Ga", 0.1756, 0.1132, 0.5595], ["O", 0.8236, 0.9429, 0.3164], ["O", 0.4487, 0.5378, 0.6802], ["Ga", 0.3979, 0.9524, 0.3873], ["O", 0.0892, 0.0424, 0.6221], ["Ga", 0.0004, 0.7162, 0.7479], ["O", 0.0586, 0.0391, 0.862], ["Ga", 0.7442, 0.4092, 0.5712], ["Ga", 0.5866, 0.2504, 0.3867], ["O", 0.6597, 0.1395, 0.7836], ["Ga", 0.0061, 0.4719, 0.7733], ["Ga", 0.1816, 0.2272, 0.314], ["O", 0.7555, 0.2132, 0.8736], ["O", 0.0237, 0.0932, 0.521], ["Ga", 0.3982, 0.0899, 0.6831], ["O", 0.9501, 0.6248, 0.3437], ["O", 0.7509, 0.3638, 0.4082], ["O", 0.6007, 0.5372, 0.3382], ["Ga", 0.0877, 0.5895, 0.3144], ["O", 0.8822, 0.2097, 0.2841], ["Ga", 0.5265, 0.4981, 0.5528], ["O", 0.8002, 0.9356, 0.5956], ["Ga", 0.4897, 0.5166, 0.7472], ["Ga", 0.3589, 0.1079, 0.3075], ["O", 0.7163, 0.0597, 0.6805], ["Ga", 0.0493, 0.7943, 0.5639], ["Ga", 0.8946, 0.0784, 0.2661], ["O", 0.1896, 0.7181, 0.3648], ["Ga", 0.1863, 0.3447, 0.7477], ["Ga", 0.8454, 0.6513, 0.6587], ["O", 0.3112, 0.5735, 0.38], ["O", 0.1052, 0.6487, 0.7647], ["Ga", 0.26, 0.0, 0.7806], ["O", 0.1251, 0.4281, 0.7869], ["Ga", 0.3805, 0.2916, 0.4636], ["O", 0.5721, 0.0936, 0.3907], ["Ga", 0.6473, 0.1124, 0.5527], ["O", 0.6502, 0.4725, 0.5288], ["Ga", 0.8948, 0.0793, 0.5582], ["Ga", 0.592, 0.4123, 0.6718], ["Ga", 0.7441, 0.3513, 0.849], ["O", 0.3471, 0.6625, 0.8208], ["O", 0.3967, 0.9386, 0.6711], ["O", 0.258, 0.1553, 0.3496], ["O", 0.158, 0.8405, 0.6206], ["O", 0.471, 0.3856, 0.6103], ["O", 0.3273, 0.3862, 0.3003], ["Ga", 0.2661, 0.4866, 0.8332], ["Ga", 0.9591, 0.0629, 0.7675], ["O", 0.0461, 0.5725, 0.4412], ["O", 0.0637, 0.1087, 0.2718], ["O", 0.8217, 0.9569, 0.2185], ["Ga", 0.3322, 0.414, 0.6307], ["O", 0.5779, 0.9204, 0.8323], ["Ga", 0.1097, 0.9831, 0.269], ["Ga", 0.1128, 0.9323, 0.6634], ["O", 0.5897, 0.6772, 0.7762], ["O", 0.3498, 0.9306, 0.527], ["Ga", 0.4528, 0.39, 0.3424], ["O", 0.8584, 0.1275, 0.7837], ["O", 0.3846, 0.8248, 0.4306], ["O", 0.3067, 0.0106, 0.4242], ["O", 0.5344, 0.2428, 0.6601], ["O", 0.2339, 0.0299, 0.7109], ["O", 0.963, 0.0787, 0.6966], ["O", 0.944, 0.7083, 0.5076], ["Ga", 0.8917, 0.7657, 0.454], ["O", 0.8583, 0.3722, 0.6094], ["Ga", 0.9423, 0.4562, 0.6678], ["Ga", 0.9505, 0.319, 0.5739], ["O", 0.1387, 0.9554, 0.5313], ["O", 0.0883, 0.6993, 0.259], ["Ga", 0.0736, 0.777, 0.3686], ["Ga", 0.768, 0.7514, 0.7522], ["H", 0.0255, 0.725, 0.2525], ["H", 0.1443, 0.7173, 0.2303], ["H", 0.652, 0.6182, 0.2824], ["H", 0.9579, 0.8369, 0.2086], ["H", 0.9876, 0.0459, 0.8762], ["H", 0.7965, 0.2283, 0.9067], ["H", 0.7774, 0.9556, 0.9017], ["H", 0.7557, 0.5006, 0.9158]]}, "definitions": "The barrier for holes is the channel's valence edge less the insulator's, and that for electrons is the insulator's conduction edge less the channel's. By our own rule, the glass's valence edge passes over one filled level for every 20 anions, which in oxides usually puts it 0.2 to 0.7 eV under the highest, and with nitrogen can put it further. Its conduction edge passes over up to as many empty levels that are spread over fewer than ten atoms.", "run_times": ["r²SCAN and HSE06 on the channel in our DFT code, 2 runs (3 to 12 atoms): 17 to 235 s each on 16 vCPUs (AMD EPYC, Intel Xeon).", "melt, quench and vibrations of the glass with PET-MAD, 6 runs (125 atoms): 2,142 to 2,286 s each on 4 vCPUs (AMD EPYC).", "r²SCAN relaxation of the glass in our DFT code, 6 runs (125 atoms): 135 to 645 s each on 16 vCPUs (AMD EPYC, Intel Xeon).", "levels of the glass in our DFT code, once with HSE06 and twice with dielectric-dependent PBE0, 6 runs (125 atoms): 434 to 827 s each on 16 vCPUs (AMD EPYC).", "melt and quench of the film with PET-MAD, 16 runs (182 atoms): 2,116 to 4,493 s each on 4 vCPUs (AMD EPYC).", "relaxation of the sheet on the film with PET-MAD and D3, 16 runs (218 atoms): 490 to 1,117 s each on 4 vCPUs (AMD EPYC).", "r²SCAN+rVV10 relaxation of the stack in our DFT code, 15 runs (218 atoms): 106 to 321 s each on 16 vCPUs (AMD EPYC, Intel Xeon).", "r²SCAN+rVV10 relaxation of the stack in our DFT code, with no result as it stopped with an error, 2 runs: 281 to 471 s each on 16 vCPUs (AMD EPYC, Intel Xeon)."]}